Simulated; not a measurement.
{"formula": "Bi2AlCrO6", "space_group": "R3", "property": "orbital make-up of the electronic states", "method": {"name": "r²SCAN+U (U = 1 eV on Cr), with Löwdin's projections of the states", "program": "our DFT code", "known_error": "In our tests on eleven compounds of Cr to Ni, VASP's U, which acts on other orbitals than our DFT code's, gave the d states 1 to 9 points more of the valence edge, in one made the lowest empty state another band's, and moved the d states' centre up by up to 0.4 eV and the anion's p down by up to 0.6 in the five where those were compared, while another choice of orbitals often changes a share by 10 to 60% of itself."}, "notes": ["Our DFT code projects the states on free atoms' orbitals, made orthogonal by Löwdin's method, and our own script averages over energy, so counts and shares are approximate.", "A shell's centre is the mean energy of the middle 80% of its filled states, over all its element's atoms, and its marks are the means around their 10% and 90% points. Its count includes its share of the bonds, so a formally empty shell has one too.", "What a shell has below the lowest energy that is counted, as in the 2s bands of N, O and F, is left out, so its count can be short.", "Energies are from the valence-band top, and states are counted down to −12 eV, or −17 for Bi 6s. A shell may have gaps between its marks, so its centre is a mean and needn't be a level. Weight in a distant band can pull a mark far out, and the centre too.", "The U lowers the filled states of the shell that it acts on and raises the empty ones, so these figures depend on its size.", "The shares of the highest filled and the lowest empty state are means over any states that are degenerate with them. Those within 0.3 eV can differ, since a flatter band nearby can outweigh that state.", "The rest of the states lies in shells that aren't named, such as most elements' outer s, or in no orbital, as between the atoms. Most metals' empty p shells aren't projected on, so their neighbours' counts and shares take in part of that weight.", "These states are calculated without spin–orbit coupling, which would split Bi 6p.", "The remaining notes are on the crystal's structure and ground state.", "In our tests on oxides, the gap in r²SCAN with a U missed measured ones by 0.5 eV on average, and was about as often too wide as too narrow.", "With spin–orbit coupling a gap in r²SCAN+U is usually too narrow, so it needn't be nearer the real one than the gap without.", "r²SCAN+U can choose the wrong magnetic order, or give one to a crystal that really has none."], "values": {"filled_shells": {"Bi 6s": {"electrons_per_atom": 1.8, "centre_eV": -8.75, "lower_mark_eV": -10.3, "upper_mark_eV": -1.6}, "Bi 6p": {"electrons_per_atom": 1.3, "centre_eV": -4.2, "lower_mark_eV": -5.9, "upper_mark_eV": -1.6}, "Al 3p": {"electrons_per_atom": 0.6, "centre_eV": -4.96, "lower_mark_eV": -7.9, "upper_mark_eV": -2.7}, "Cr 3d": {"electrons_per_atom": 4.1, "centre_eV": -2.3, "lower_mark_eV": -5.5, "upper_mark_eV": -0.2}, "O 2p": {"electrons_per_atom": 5.1, "centre_eV": -3.29, "lower_mark_eV": -6.0, "upper_mark_eV": -1.2}}, "shares_within_0.3_eV_of_the_valence_band_top_percent": {"O 2p": 47, "Cr 3d": 43, "Bi 6s": 3, "Bi 6p": 3, "the rest": 2}, "shares_within_0.3_eV_of_the_conduction_band_bottom_percent": {"Bi 6p": 51, "Cr 3d": 18, "O 2p": 11, "the rest": 19}, "shares_of_the_highest_filled_state_percent": {"O 2p": 50, "Cr 3d": 41, "Bi 6s": 4, "Bi 6p": 2, "the rest": 2}, "shares_of_the_lowest_empty_state_percent": {"Bi 6p": 55, "Cr 3d": 15, "O 2p": 10, "the rest": 20}}, "structure": {"cell": {"a": 5.449, "c": 13.479}, "sites": [["Bi", "3a", 0, 0, 0], ["Bi", "3a", 0, 0, 0.4988], ["Al", "3a", 0, 0, 0.2235], ["Cr", "3a", 0, 0, 0.7219], ["O", "9b", 0.1171, 0.3399, 0.2932], ["O", "9b", 0.1217, 0.7676, 0.796]], "relaxed_in": "r²SCAN+U (U = 1 eV on Cr)", "starting_structure": "a calculated one from the Alexandria database"}, "ground_state": {"method": "r²SCAN+U", "program": "our DFT code", "energy_above_hull_meV_per_atom": 39, "magnetic_order": "antiferromagnetic"}, "run_times": {"this_property": ["Our DFT code, r²SCAN+U single point with density of states (20 atoms, 6×6×6 k-mesh, 12×12×12 k-mesh for the density of states, spin-polarised): 2.2 min on 16 vCPUs (AMD EPYC)."]}}